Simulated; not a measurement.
{"formula": "AgCoS2", "space_group": "P6_3/mmc", "property": "elastic stiffness", "method": {"name": "r²SCAN, from the stresses under strains of about 1% with the atoms relaxed, at 0 K", "program": "dft", "known_error": "In our tests of r²SCAN on semiconductors and insulators without moments, the bulk modulus was typically 6% from the measured one (167 crystals), and the shear modulus 4%, mostly too high (57)."}, "notes": ["The constants are the independent ones, in Voigt's notation, with x along a and y in the plane of a and b.", "The first three moduli are a polycrystal's, as Hill's means of Reuss's and Voigt's bounds, and they give the sound speeds and the Debye temperature. The hydrostatic bulk modulus is a single crystal's, in the limit of zero pressure. The minimum conductivity is Cahill's estimate of what vibrations alone would carry in the same solid fully disordered, at high temperature, and isn't the crystal's.", "An elastically stable crystal can still have unstable vibrations.", "The remaining notes are on the crystal's structure and ground state.", "r²SCAN puts Cu's and Ag's filled d levels too high, so such a compound's gap is typically 0.6 to 1.1 eV too narrow, and can close."], "caution": "Some of these results are doubtful; see the notes after them.", "values": {"bulk_modulus_GPa": 100, "shear_modulus_GPa": 33.5, "young_modulus_GPa": 90.4, "poisson_ratio": 0.35, "elastically_stable": true, "elastic_constants_GPa": {"C11": 164, "C12": 50.1, "C13": 54.7, "C33": 284, "C44": 10.5}, "density_g_per_cm3": 5.59, "hydrostatic_bulk_modulus_GPa": 97.2, "bulk_modulus_bounds_GPa": [97.2, 103], "shear_modulus_bounds_GPa": [21.2, 45.7], "universal_anisotropy_index": 5.8, "bulk_over_shear_modulus": 3.0, "young_moduli_along_x_y_z_GPa": [143, 143, 256], "linear_compressibilities_along_x_y_z_per_TPa": [4.19, 4.19, 1.91], "longitudinal_sound_speed_km_per_s": 5.09, "transverse_sound_speed_km_per_s": 2.45, "mean_sound_speed_km_per_s": 2.75, "debye_temperature_K": 318, "minimum_lattice_thermal_conductivity_W_per_m_K": 0.84}, "structure": {"cell": {"a": 3.348, "c": 14.136}, "sites": [["Ag", "2c", "1/3", "2/3", 0.25], ["Co", "2a", 0, 0, 0], ["S", "4f", "1/3", "2/3", 0.0813]], "relaxed_in": "r²SCAN", "starting_structure": "a calculated one from the Alexandria database"}, "ground_state": {"method": "r²SCAN", "program": "dft", "energy_above_hull_meV_per_atom": 0, "magnetic_order": "none"}, "notes_on_the_results": {"notes": ["The crystal is so anisotropic that its polycrystal's shear modulus, and what follows from that, is only a rough guide."]}, "run_times": {"this_property": ["r²SCAN relaxation in a fixed cell for the elastic constants, 3 runs (8 atoms, 432 k-points): from 8 s (1 step) to 9 s (2 steps) on 4 vCPUs (AMD EPYC), summing to 26 s.", "r²SCAN relaxation in a fixed cell for the elastic constants, 2 runs (8 atoms, 432 k-points, 3 steps): 13 to 14 s each on 16 vCPUs (AMD EPYC).", "Together these used 8.9 vCPU-minutes."]}}